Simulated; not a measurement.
{"formula": "GdICl2", "space_group": "C2/m", "property": "relaxed structure and formation energy", "method": {"name": "r²SCAN+rVV10", "program": "dft", "known_error": "On layered crystals in our tests, it missed measured formation enthalpies by 0.08 eV per atom and volumes by 1.9% on average. Its competing phases and elements may have used any of our builds. Put on one zero, their energies agreed within 0.13 meV per atom in nine of ten, but about one magnetic run in fifty ended in another state."}, "notes": ["The values with spin–orbit coupling rest on a further run, with no atom moved and the spins started along c. All the others leave it out.", "The hull is built from a list of measured and predicted phases of these elements, in the same method. Most of those were relaxed by a learned potential and then loosely by DFT, which in a few left the potential's cell as it was.", "Our list of phases has no other structure of this formula, so none was compared.", "The gap of a halide in r²SCAN+rVV10 is typically 25 to 35% too narrow, by our tests.", "With spin–orbit coupling a gap in r²SCAN+rVV10 is usually too narrow, so it needn't be nearer the real one than the gap without.", "r²SCAN+rVV10 can choose the wrong magnetic order, or give one to a crystal that really has none."], "structure": {"cell": {"a": 6.818, "b": 13.077, "c": 6.456, "beta": 101.95}, "sites": [["Gd", "4g", 0, 0.168, 0], ["I", "4i", 0.2255, 0, 0.2804], ["Cl", "8j", 0.2755, 0.1896, 0.7638]], "relaxed_in": "r²SCAN+rVV10", "before_relaxation": {"source": "a calculated one from the Open Quantum Materials Database", "space_group": "C2/m", "cell": {"a": 7.053, "b": 12.905, "c": 6.92, "beta": 107.92}, "sites": [["Gd", "4g", 0, 0.1722, 0], ["I", "4i", 0.2351, 0, 0.273], ["Cl", "8j", 0.2479, 0.1881, 0.7743]]}}, "values": {"formation_energy_eV_per_atom": -2.279, "energy_above_hull_meV_per_atom": 46, "cohesive_energy_eV_per_atom": 4.37, "band_gap_eV": 3.12, "gap_is_direct": false, "least_direct_gap_eV": 3.13, "density_g_per_cm3": 4.19, "volume_Å3_per_atom": 35.2, "magnetic_order": "antiferromagnetic", "kind_of_order_is_decided_in_this_method": true, "net_moment_μB_per_formula_unit": 0.0, "formation_energy_with_spin_orbit_eV_per_atom": -2.273, "band_gap_with_spin_orbit_eV": 2.75, "dimensions_of_bonding": 2, "is_polar": false, "nearest_neighbours_Å": {"Gd–Cl": 2.67, "Gd–I": 3.05}, "neighbours": {"Gd": "4 Cl (2 at 2.67 and 2 at 2.68 Å) and 2 I at 3.05 Å [GdCl₄I₂ octahedron, angles 82 to 95°]", "I": "2 Gd at 3.05 Å (92° apart)", "Cl": "2 Gd at 2.67 and 2.68 Å (98° apart)"}, "lowest_mixture_of_other_formulas": [{"formula": "GdCl3", "space_group": "P6_3/m", "share_of_atoms": 0.667, "formation_energy_eV_per_atom": -2.69, "structure_is_from": "the Materials Project"}, {"formula": "GdI3", "space_group": "R-3", "share_of_atoms": 0.333, "formation_energy_eV_per_atom": -1.594, "structure_is_by_analogy": true}], "energy_above_that_mixture_meV_per_atom": 46}, "notes_on_the_results": {"notes": ["DFT reaches this structure both by itself and after a learned potential has taken the relaxation's first steps. No distortion of lower symmetry was looked for, except any that an order of spins or orbitals brings, so the crystal may be unstable against one.", "Through its 2 I and 4 Cl, Gd shares edges with 3 Gd.", "The strongest bonds, judged by their lengths, form layers, and the shortest contact between those is Cl–Cl at 3.71 Å.", "The formation energy is relative to ferromagnetic hcp Gd, solid I₂ and Cl₂ molecules.", "The band gap is indirect, from Γ to the zone-boundary point k = (0, 1, 0.5). The least direct gap lies at Γ. Here k is in the reciprocal axes of the conventional cell."]}, "run_times": {"relaxation_and_ground_state": ["The learned potential PET-OMat, first guess at the structure, which DFT may not use (8 atoms): 9 s on 4 vCPUs (AMD EPYC).", "r²SCAN+rVV10 single point, 2 runs (8 atoms, spin-polarised): 7 s (30 k-points) and 8 s (36 k-points) on 4 vCPUs.", "r²SCAN+rVV10 relaxation, 4 runs (8 atoms, spin-polarised): from 7 s (3×3×3 k-mesh, 2 steps) to 41 s (30 k-points, 9 steps) on 4 vCPUs, summing to 87 s.", "r²SCAN+rVV10 relaxation, 3 runs (8 atoms, spin-polarised): from 8 s (3×3×3 k-mesh, 5 steps) to 28 s (36 k-points, 8 steps) on 16 vCPUs, summing to 45 s.", "r²SCAN+rVV10 relaxation (8 atoms, 135 k-points, spin-polarised, 4 steps): 5 s on one H100 GPU.", "r²SCAN+rVV10 single point, 4 runs (8 atoms, spin-polarised, light settings): from 15 s (36 k-points) to 17 s (48 k-points) on 4 vCPUs (Intel Xeon), summing to 64 s.", "r²SCAN+rVV10 single point, 16 runs (spin-polarised, light settings): from 5 s (16 atoms, 18 k-points) to 23 s (16 atoms, 48 k-points) on 16 vCPUs, summing to 2.6 min.", "r²SCAN+rVV10 single point with band energies (8 atoms, 135 k-points, bands at 65 k-points, spin-polarised): 16 s on 16 vCPUs (AMD EPYC).", "r²SCAN+rVV10 single point with band energies, 2 runs (8 atoms, spin-polarised): 40 s (135 k-points, bands at 36 k-points) and 56 s (3×3×3 k-mesh, bands at 11 k-points) on 4 vCPUs.", "r²SCAN+rVV10+SOC single point with band energies, 2 runs (8 atoms, 3×3×3 k-mesh): 5.8 min (bands at 11 k-points) and 23 min (with a search for the band edges over many further k-points) on 4 vCPUs (Intel Xeon Platinum 8375C).", "Together these used 3.2 vCPU-hours and 5 s of an H100."]}}